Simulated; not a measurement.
{"series": "Core levels of the products of the adsorption of SiH3(NEt2) on bare silicides and aluminides", "what_changes": "the compound", "about": "These values are gathered from the members' own records, and the series may have further members that aren't given here. A pair of members is compared in the methods that have both. The methods disagree on it if two put it in opposite orders, each by more than any stated margin, and it's otherwise too close to tell if one is within that margin. Signs are counted likewise. A percentage is null where the mean size is within the margin. Agreement between methods doesn't show that they're right.", "quantities": [{"quantity": "Si 2p3/2 binding energy from the Fermi level, in eV", "methods_and_checks": ["Plane-wave PAW DFT in VASP 6.6.1, as the difference of total energies with and without a core hole, corrected on a surface for the hole's periodic images. Each functional takes the same structure, which r²SCAN+rVV10 in our DFT code relaxed, mostly from a learned potential's proposal. Each element's binding energies are tied to one measured line, so the functionals' agreement on their size shows little, and it's their changes between members that test them. The runs have a frozen core, and on our test molecules r²SCAN's 2p shifts of Al, Si, P and S were on average 6 to 7% larger than all-electron PySCF's, by up to 0.6 eV, and some metals' were off by as large a share or more. A small shift whose initial- and final-state parts nearly cancel can be off by a larger one. A member with unlike atoms of an element gives the sort that its note names. Unless the quantity names an element, that atom can be of another element from one member to the next, as the one that binds comes first. Outside metals each face has its own zero, its vacuum level, so a change of binding energy between faces includes that of their potentials, and spectra wouldn't show it as it stands. Members can differ in their site and coverage, and their own records have the known errors."], "members": [{"member": "bare CoSi₂(111), ending in a Si–Co–Si trilayer", "note": "2p3/2 of Si in C4H12NSi, bonded to 2 H and N, and to Co of the surface; its sort is unchecked against measurements", "r²SCAN": 100.14, "RPBE": 100.18, "PBEsol": 100.19}, {"member": "bare RuAl(110)", "note": "2p3/2 of Si in C4H11NSi, bonded to H and N, and to 2 Ru and Al of the surface; its sort is unchecked against measurements", "r²SCAN": 99.27, "RPBE": 99.34, "PBEsol": 99.4}], "agreement": {"margin": 0.1, "all methods": {"on_each_member's_sign": {"agree": 2, "disagree": 0}, "on_each_pair's_order": {"agree": 1, "disagree": 0}}, "RPBE against r²SCAN": {"on_each_member's_sign": {"agree": 2, "disagree": 0}, "on_each_pair's_order": {"agree": 1, "disagree": 0}, "mean_difference": 0.055, "mean_absolute_difference_as_percent_of_the_mean_size": 0.1, "mean_absolute_difference_in_changes_between_members_as_percent_of_their_mean_size": 3.4}, "PBEsol against r²SCAN": {"on_each_member's_sign": {"agree": 2, "disagree": 0}, "on_each_pair's_order": {"agree": 1, "disagree": 0}, "mean_difference": 0.09, "mean_absolute_difference_as_percent_of_the_mean_size": 0.1, "mean_absolute_difference_in_changes_between_members_as_percent_of_their_mean_size": 9.2}}}, {"quantity": "shift from free SiH3(NEt2)'s Si bonded to 3 H and N, in eV", "methods_and_checks": ["Plane-wave PAW DFT in VASP 6.6.1, as the difference of total energies with and without a core hole, corrected on a surface for the hole's periodic images. Each functional takes the same structure, which r²SCAN+rVV10 in our DFT code relaxed, mostly from a learned potential's proposal. Each element's binding energies are tied to one measured line, so the functionals' agreement on their size shows little, and it's their changes between members that test them. The runs have a frozen core, and on our test molecules r²SCAN's 2p shifts of Al, Si, P and S were on average 6 to 7% larger than all-electron PySCF's, by up to 0.6 eV, and some metals' were off by as large a share or more. A small shift whose initial- and final-state parts nearly cancel can be off by a larger one. A member with unlike atoms of an element gives the sort that its note names. Unless the quantity names an element, that atom can be of another element from one member to the next, as the one that binds comes first. Outside metals each face has its own zero, its vacuum level, so a change of binding energy between faces includes that of their potentials, and spectra wouldn't show it as it stands. Members can differ in their site and coverage, and their own records have the known errors."], "members": [{"member": "bare CoSi₂(111), ending in a Si–Co–Si trilayer", "note": "2p3/2 of Si in C4H12NSi, bonded to 2 H and N, and to Co of the surface; counted from free SiH3(NEt2)'s Si bonded to 3 H and N; its sort is unchecked against measurements", "r²SCAN": -1.12, "RPBE": -1.25, "PBEsol": -1.12}, {"member": "bare RuAl(110)", "note": "2p3/2 of Si in C4H11NSi, bonded to H and N, and to 2 Ru and Al of the surface; counted from free SiH3(NEt2)'s Si bonded to 3 H and N; its sort is unchecked against measurements", "r²SCAN": -2.53, "RPBE": -2.56, "PBEsol": -2.32}], "agreement": {"margin": 0.1, "all methods": {"on_each_member's_sign": {"agree": 2, "disagree": 0}, "on_each_pair's_order": {"agree": 1, "disagree": 0}}, "RPBE against r²SCAN": {"on_each_member's_sign": {"agree": 2, "disagree": 0}, "on_each_pair's_order": {"agree": 1, "disagree": 0}, "mean_difference": -0.08, "mean_absolute_difference_as_percent_of_the_mean_size": 4.4, "mean_absolute_difference_in_changes_between_members_as_percent_of_their_mean_size": 7.1}, "PBEsol against r²SCAN": {"on_each_member's_sign": {"agree": 2, "disagree": 0}, "on_each_pair's_order": {"agree": 1, "disagree": 0}, "mean_difference": 0.105, "mean_absolute_difference_as_percent_of_the_mean_size": 5.8, "mean_absolute_difference_in_changes_between_members_as_percent_of_their_mean_size": 14.9}}}, {"quantity": "N 1s binding energy from the Fermi level, in eV", "methods_and_checks": ["Plane-wave PAW DFT in VASP 6.6.1, as the difference of total energies with and without a core hole, corrected on a surface for the hole's periodic images. Each functional takes the same structure, which r²SCAN+rVV10 in our DFT code relaxed, mostly from a learned potential's proposal. Each element's binding energies are tied to one measured line, so the functionals' agreement on their size shows little, and it's their changes between members that test them. The runs have a frozen core, and on our test molecules r²SCAN's 2p shifts of Al, Si, P and S were on average 6 to 7% larger than all-electron PySCF's, by up to 0.6 eV, and some metals' were off by as large a share or more. A small shift whose initial- and final-state parts nearly cancel can be off by a larger one. A member with unlike atoms of an element gives the sort that its note names. Unless the quantity names an element, that atom can be of another element from one member to the next, as the one that binds comes first. Outside metals each face has its own zero, its vacuum level, so a change of binding energy between faces includes that of their potentials, and spectra wouldn't show it as it stands. Members can differ in their site and coverage, and their own records have the known errors."], "members": [{"member": "bare CoSi₂(111), ending in a Si–Co–Si trilayer", "note": "1s of N in C4H12NSi, bonded to 2 C and Si, and to Si of the surface; its sort is unchecked against measurements", "r²SCAN": 399.07, "RPBE": 399.11, "PBEsol": 399.25}, {"member": "bare RuAl(110)", "note": "1s of N in C4H11NSi, bonded to 2 C and Si, and to Al of the surface; its sort is unchecked against measurements", "r²SCAN": 398.37, "RPBE": 398.41, "PBEsol": 398.53}], "agreement": {"margin": 0.1, "all methods": {"on_each_member's_sign": {"agree": 2, "disagree": 0}, "on_each_pair's_order": {"agree": 1, "disagree": 0}}, "RPBE against r²SCAN": {"on_each_member's_sign": {"agree": 2, "disagree": 0}, "on_each_pair's_order": {"agree": 1, "disagree": 0}, "mean_difference": 0.04, "mean_absolute_difference_as_percent_of_the_mean_size": 0.0, "mean_absolute_difference_in_changes_between_members_as_percent_of_their_mean_size": 0.0}, "PBEsol against r²SCAN": {"on_each_member's_sign": {"agree": 2, "disagree": 0}, "on_each_pair's_order": {"agree": 1, "disagree": 0}, "mean_difference": 0.17, "mean_absolute_difference_as_percent_of_the_mean_size": 0.0, "mean_absolute_difference_in_changes_between_members_as_percent_of_their_mean_size": 2.9}}}, {"quantity": "shift from free SiH3(NEt2)'s N bonded to 2 C and Si, in eV", "methods_and_checks": ["Plane-wave PAW DFT in VASP 6.6.1, as the difference of total energies with and without a core hole, corrected on a surface for the hole's periodic images. Each functional takes the same structure, which r²SCAN+rVV10 in our DFT code relaxed, mostly from a learned potential's proposal. Each element's binding energies are tied to one measured line, so the functionals' agreement on their size shows little, and it's their changes between members that test them. The runs have a frozen core, and on our test molecules r²SCAN's 2p shifts of Al, Si, P and S were on average 6 to 7% larger than all-electron PySCF's, by up to 0.6 eV, and some metals' were off by as large a share or more. A small shift whose initial- and final-state parts nearly cancel can be off by a larger one. A member with unlike atoms of an element gives the sort that its note names. Unless the quantity names an element, that atom can be of another element from one member to the next, as the one that binds comes first. Outside metals each face has its own zero, its vacuum level, so a change of binding energy between faces includes that of their potentials, and spectra wouldn't show it as it stands. Members can differ in their site and coverage, and their own records have the known errors."], "members": [{"member": "bare CoSi₂(111), ending in a Si–Co–Si trilayer", "note": "1s of N in C4H12NSi, bonded to 2 C and Si, and to Si of the surface; counted from free SiH3(NEt2)'s N bonded to 2 C and Si; its sort is unchecked against measurements", "r²SCAN": 0.4, "RPBE": 0.25, "PBEsol": 0.33}, {"member": "bare RuAl(110)", "note": "1s of N in C4H11NSi, bonded to 2 C and Si, and to Al of the surface; counted from free SiH3(NEt2)'s N bonded to 2 C and Si; its sort is unchecked against measurements", "r²SCAN": -0.85, "RPBE": -0.93, "PBEsol": -0.8}], "agreement": {"margin": 0.1, "all methods": {"on_each_member's_sign": {"agree": 2, "disagree": 0}, "on_each_pair's_order": {"agree": 1, "disagree": 0}}, "RPBE against r²SCAN": {"on_each_member's_sign": {"agree": 2, "disagree": 0}, "on_each_pair's_order": {"agree": 1, "disagree": 0}, "mean_difference": -0.115, "mean_absolute_difference_as_percent_of_the_mean_size": 18.4, "mean_absolute_difference_in_changes_between_members_as_percent_of_their_mean_size": 5.6}, "PBEsol against r²SCAN": {"on_each_member's_sign": {"agree": 2, "disagree": 0}, "on_each_pair's_order": {"agree": 1, "disagree": 0}, "mean_difference": -0.01, "mean_absolute_difference_as_percent_of_the_mean_size": 9.6, "mean_absolute_difference_in_changes_between_members_as_percent_of_their_mean_size": 9.6}}}, {"quantity": "C 1s binding energy from the Fermi level, in eV", "methods_and_checks": ["Plane-wave PAW DFT in VASP 6.6.1, as the difference of total energies with and without a core hole, corrected on a surface for the hole's periodic images. Each functional takes the same structure, which r²SCAN+rVV10 in our DFT code relaxed, mostly from a learned potential's proposal. Each element's binding energies are tied to one measured line, so the functionals' agreement on their size shows little, and it's their changes between members that test them. The runs have a frozen core, and on our test molecules r²SCAN's 2p shifts of Al, Si, P and S were on average 6 to 7% larger than all-electron PySCF's, by up to 0.6 eV, and some metals' were off by as large a share or more. A small shift whose initial- and final-state parts nearly cancel can be off by a larger one. A member with unlike atoms of an element gives the sort that its note names. Unless the quantity names an element, that atom can be of another element from one member to the next, as the one that binds comes first. Outside metals each face has its own zero, its vacuum level, so a change of binding energy between faces includes that of their potentials, and spectra wouldn't show it as it stands. Members can differ in their site and coverage, and their own records have the known errors."], "members": [{"member": "bare CoSi₂(111), ending in a Si–Co–Si trilayer", "note": "1s of C in C4H12NSi, bonded to 2 H, N and C; its sort is unchecked against measurements", "r²SCAN": 285.59, "RPBE": 285.62, "PBEsol": 285.64}, {"member": "bare RuAl(110)", "note": "1s of C in C4H11NSi, bonded to 2 H, N and C; its sort is unchecked against measurements", "r²SCAN": 285.4, "RPBE": 285.37, "PBEsol": 285.36}], "agreement": {"margin": 0.1, "all methods": {"on_each_member's_sign": {"agree": 2, "disagree": 0}, "on_each_pair's_order": {"agree": 1, "disagree": 0}}, "RPBE against r²SCAN": {"on_each_member's_sign": {"agree": 2, "disagree": 0}, "on_each_pair's_order": {"agree": 1, "disagree": 0}, "mean_difference": 0.0, "mean_absolute_difference_as_percent_of_the_mean_size": 0.0, "mean_absolute_difference_in_changes_between_members_as_percent_of_their_mean_size": 31.6}, "PBEsol against r²SCAN": {"on_each_member's_sign": {"agree": 2, "disagree": 0}, "on_each_pair's_order": {"agree": 1, "disagree": 0}, "mean_difference": 0.005, "mean_absolute_difference_as_percent_of_the_mean_size": 0.0, "mean_absolute_difference_in_changes_between_members_as_percent_of_their_mean_size": 47.4}}}, {"quantity": "shift from free SiH3(NEt2)'s C bonded to 2 H, N and C, in eV", "methods_and_checks": ["Plane-wave PAW DFT in VASP 6.6.1, as the difference of total energies with and without a core hole, corrected on a surface for the hole's periodic images. Each functional takes the same structure, which r²SCAN+rVV10 in our DFT code relaxed, mostly from a learned potential's proposal. Each element's binding energies are tied to one measured line, so the functionals' agreement on their size shows little, and it's their changes between members that test them. The runs have a frozen core, and on our test molecules r²SCAN's 2p shifts of Al, Si, P and S were on average 6 to 7% larger than all-electron PySCF's, by up to 0.6 eV, and some metals' were off by as large a share or more. A small shift whose initial- and final-state parts nearly cancel can be off by a larger one. A member with unlike atoms of an element gives the sort that its note names. Unless the quantity names an element, that atom can be of another element from one member to the next, as the one that binds comes first. Outside metals each face has its own zero, its vacuum level, so a change of binding energy between faces includes that of their potentials, and spectra wouldn't show it as it stands. Members can differ in their site and coverage, and their own records have the known errors."], "members": [{"member": "bare CoSi₂(111), ending in a Si–Co–Si trilayer", "note": "1s of C in C4H12NSi, bonded to 2 H, N and C; counted from free SiH3(NEt2)'s C bonded to 2 H, N and C; its sort is unchecked against measurements", "r²SCAN": -0.51, "RPBE": -0.64, "PBEsol": -0.58}, {"member": "bare RuAl(110)", "note": "1s of C in C4H11NSi, bonded to 2 H, N and C; counted from free SiH3(NEt2)'s C bonded to 2 H, N and C; its sort is unchecked against measurements", "r²SCAN": -1.25, "RPBE": -1.37, "PBEsol": -1.26}], "agreement": {"margin": 0.1, "all methods": {"on_each_member's_sign": {"agree": 2, "disagree": 0}, "on_each_pair's_order": {"agree": 1, "disagree": 0}}, "RPBE against r²SCAN": {"on_each_member's_sign": {"agree": 2, "disagree": 0}, "on_each_pair's_order": {"agree": 1, "disagree": 0}, "mean_difference": -0.125, "mean_absolute_difference_as_percent_of_the_mean_size": 14.2, "mean_absolute_difference_in_changes_between_members_as_percent_of_their_mean_size": 1.4}, "PBEsol against r²SCAN": {"on_each_member's_sign": {"agree": 2, "disagree": 0}, "on_each_pair's_order": {"agree": 1, "disagree": 0}, "mean_difference": -0.04, "mean_absolute_difference_as_percent_of_the_mean_size": 4.5, "mean_absolute_difference_in_changes_between_members_as_percent_of_their_mean_size": 8.1}}}, {"quantity": "shift from free SiH3(NEt2)'s C bonded to 3 H and C, in eV", "methods_and_checks": ["Plane-wave PAW DFT in VASP 6.6.1, as the difference of total energies with and without a core hole, corrected on a surface for the hole's periodic images. Each functional takes the same structure, which r²SCAN+rVV10 in our DFT code relaxed, mostly from a learned potential's proposal. Each element's binding energies are tied to one measured line, so the functionals' agreement on their size shows little, and it's their changes between members that test them. The runs have a frozen core, and on our test molecules r²SCAN's 2p shifts of Al, Si, P and S were on average 6 to 7% larger than all-electron PySCF's, by up to 0.6 eV, and some metals' were off by as large a share or more. A small shift whose initial- and final-state parts nearly cancel can be off by a larger one. A member with unlike atoms of an element gives the sort that its note names. Unless the quantity names an element, that atom can be of another element from one member to the next, as the one that binds comes first. Outside metals each face has its own zero, its vacuum level, so a change of binding energy between faces includes that of their potentials, and spectra wouldn't show it as it stands. Members can differ in their site and coverage, and their own records have the known errors."], "members": [{"member": "bare CoSi₂(111), ending in a Si–Co–Si trilayer", "note": "1s of C in C4H12NSi, bonded to 3 H and C; counted from free SiH3(NEt2)'s C bonded to 3 H and C; its sort is unchecked against measurements", "r²SCAN": -0.53, "RPBE": -0.65, "PBEsol": -0.6}, {"member": "bare RuAl(110)", "note": "1s of C in C4H11NSi, bonded to 3 H and C; the mean of 1 at -0.45 and 1 at -1.18 in r²SCAN; counted from free SiH3(NEt2)'s C bonded to 3 H and C; its own record has a doubt; its sort is unchecked against measurements. With a hole in every cell the work function is under 2 eV, so the species probably draws too many electrons.", "r²SCAN": -0.82, "RPBE": -0.91, "PBEsol": -0.82}], "agreement": {"margin": 0.1, "all methods": {"on_each_member's_sign": {"agree": 2, "disagree": 0}, "on_each_pair's_order": {"agree": 1, "disagree": 0}}, "RPBE against r²SCAN": {"on_each_member's_sign": {"agree": 2, "disagree": 0}, "on_each_pair's_order": {"agree": 1, "disagree": 0}, "mean_difference": -0.105, "mean_absolute_difference_as_percent_of_the_mean_size": 15.6, "mean_absolute_difference_in_changes_between_members_as_percent_of_their_mean_size": 10.3}, "PBEsol against r²SCAN": {"on_each_member's_sign": {"agree": 2, "disagree": 0}, "on_each_pair's_order": {"agree": 1, "disagree": 0}, "mean_difference": -0.035, "mean_absolute_difference_as_percent_of_the_mean_size": 5.2, "mean_absolute_difference_in_changes_between_members_as_percent_of_their_mean_size": 24.1}}}, {"quantity": "shift from the substrate's own line, of a surface atom that the species has changed, in eV", "methods_and_checks": ["Plane-wave PAW DFT in VASP 6.6.1, as the difference of total energies with and without a core hole, corrected on a surface for the hole's periodic images. Each functional takes the same structure, which r²SCAN+rVV10 in our DFT code relaxed, mostly from a learned potential's proposal. Each element's binding energies are tied to one measured line, so the functionals' agreement on their size shows little, and it's their changes between members that test them. The runs have a frozen core, and on our test molecules r²SCAN's 2p shifts of Al, Si, P and S were on average 6 to 7% larger than all-electron PySCF's, by up to 0.6 eV, and some metals' were off by as large a share or more. A small shift whose initial- and final-state parts nearly cancel can be off by a larger one. A member with unlike atoms of an element gives the sort that its note names. Unless the quantity names an element, that atom can be of another element from one member to the next, as the one that binds comes first. Outside metals each face has its own zero, its vacuum level, so a change of binding energy between faces includes that of their potentials, and spectra wouldn't show it as it stands. Members can differ in their site and coverage, and their own records have the known errors."], "members": [{"member": "bare CoSi₂(111), ending in a Si–Co–Si trilayer", "note": "2p3/2 of surface Co bonded to 7 Si, and to Si of the species; its sort is unchecked against measurements", "r²SCAN": 0.22, "RPBE": 0.2, "PBEsol": 0.19}, {"member": "bare RuAl(110)", "note": "3d5/2 of surface Ru bonded to H, 6 Al and 4 Ru, and to Si of the species; its sort is unchecked against measurements", "r²SCAN": 0.28, "RPBE": 0.27, "PBEsol": 0.24}], "agreement": {"margin": 0.1, "all methods": {"on_each_member's_sign": {"agree": 2, "disagree": 0}, "on_each_pair's_order": {"agree": 0, "disagree": 0, "too_close_to_tell": 1}}, "RPBE against r²SCAN": {"on_each_member's_sign": {"agree": 2, "disagree": 0}, "on_each_pair's_order": {"agree": 0, "disagree": 0, "too_close_to_tell": 1}, "mean_difference": -0.015, "mean_absolute_difference_as_percent_of_the_mean_size": 6.0, "mean_absolute_difference_in_changes_between_members_as_percent_of_their_mean_size": null}, "PBEsol against r²SCAN": {"on_each_member's_sign": {"agree": 2, "disagree": 0}, "on_each_pair's_order": {"agree": 0, "disagree": 0, "too_close_to_tell": 1}, "mean_difference": -0.035, "mean_absolute_difference_as_percent_of_the_mean_size": 14.0, "mean_absolute_difference_in_changes_between_members_as_percent_of_their_mean_size": null}}}]}